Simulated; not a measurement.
{"formula": "La3NiPt2Zn3", "space_group": "P-62m", "property": "electric field gradients and quadrupole couplings", "method": {"name": "r²SCAN", "program": "dft", "known_error": "These runs use's own PAW data, which differ from the ground state's."}, "notes": ["The gradients are for atoms at rest. Vzz is the tensor's principal value of largest size. A coupling is the size of eQVzz/h, for the isotope's tabulated quadrupole moment Q (Stone, IAEA, INDC(NDS)-0833, 2021).", "Spin–orbit coupling is left out, which can move the gradients at and beside Pt. In our tests it moved some heavy elements' by next to nothing, and Bi's in Bi₂Se₃ by over half.", "We haven't compared a gradient at Pt with measurement, so the known error doesn't cover it."], "caution": "Some of these results are doubtful; see the notes after them.", "values": {"sites": {"La": {"Vzz_1e21_V_per_m2": -4.66, "asymmetry": 0.99, "isotope": "139La", "quadrupole_coupling_size_MHz": 23.2, "highest_NQR_line_MHz": 4.45}, "Ni": {"Vzz_1e21_V_per_m2": null}, "Pt": {"Vzz_1e21_V_per_m2": 25.9, "asymmetry": 0.0, "Vzz_axis": "along c"}, "Zn": {"Vzz_1e21_V_per_m2": 3.27, "asymmetry": 0.07, "isotope": "67Zn", "quadrupole_coupling_size_MHz": 9.64, "highest_NQR_line_MHz": 2.89}}}, "structure": {"cell": {"a": 7.411, "c": 4.011}, "sites": [["La", "3f", 0.4094, 0, 0], ["Ni", "1a", 0, 0, 0], ["Pt", "2d", "1/3", "2/3", 0.5], ["Zn", "3g", 0.7829, 0, 0.5]], "relaxed_in": "r²SCAN", "starting_structure": "a calculated one from the Open Quantum Materials Database"}, "ground_state": {"method": "r²SCAN", "program": "dft", "energy_above_hull_meV_per_atom": 16, "magnetic_order": "none"}, "notes_on_the_results": {"notes": ["In 10²¹ V/m², Vzz comes out as +0.39 (asymmetry 0.00) at Ni. That isn't given as a value, since it changes much with the k-points.", "By Löwdin's projections in the DFT code, Pt's d orbitals hold 9.04 electrons, and dxy + dx²−y² − (dxz + dyz)/2 − dz² is +0.05, with z along the axis of Vzz. These counts move charge from anions to cations, so they compare only between sites with like neighbours, and to about 0.03 electron. A positive imbalance makes Vzz more positive, but uneven p orbitals, which aren't counted, often outweigh it.", "The gradient at Pt is what is left of large parts that cancel.", "At La and Zn, a coarser mesh of k-points may change the gradient by up to a quarter, or by 0.04 × 10²¹ V/m² where it is small.", "Where the asymmetry is near 1, Vzz's sign and axis say little."]}, "run_times": {"this_property": ["r²SCAN single point with electric field gradients (9 atoms, 2,420 k-points): 3.2 min on 4 vCPUs (Intel Xeon).", "r²SCAN single point with electric field gradients on a coarser k-mesh as a check (9 atoms, 1,296 k-points): 1.8 min on 4 vCPUs (Intel Xeon).", "r²SCAN single point (9 atoms, 588 k-points): 41 s on 4 vCPUs (AMD EPYC).", "Together these used 23 vCPU-minutes."]}}